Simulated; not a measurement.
{"formula": "VIr", "space_group": "Cmmm", "property": "a calculation that gave no result", "of": {"calculation": "the phonons' Boltzmann equation", "settings": {"functional": "r2SCAN", "temperature": 300, "grain": 100}}, "method": {"name": "the phonons' Boltzmann equation, for the crystal as relaxed in r²SCAN", "program": "dft"}, "caution": "The crystal's structure or ground state is in some doubt; see the notes after the results.", "structure": {"cell": {"a": 5.745, "b": 6.731, "c": 2.811}, "sites": [["V", "4g", 0.2034, 0, 0], ["Ir", "4j", 0, 0.2832, 0.5]], "relaxed_in": "r²SCAN", "starting_structure": "a measured one from the Crystallography Open Database"}, "ground_state": {"method": "r²SCAN", "program": "dft", "energy_above_hull_meV_per_atom": 0, "magnetic_order": "antiferromagnetic", "kind_of_order_is_decided_in_this_method": false}, "notes_on_the_results": {"notes": ["The conductivity isn't settled, since in 2 of the first 2 pairs of displaced supercells the electrons settled with other magnetic moments than the crystal's at rest. The supercells have other k-points and another smearing than the ground state, which can change a metal's moments too.", "The remaining notes are on the crystal's structure and ground state.", "The magnetic order is undecided, since the lowest states are too close to rank with confidence. DFT often gives a metal weak moments that the real one lacks, so this one's may not be real."]}, "run_times": {"this_calculation": ["Drawing of randomly displaced supercells: 1 s on 4 vCPUs (AMD EPYC).", "r²SCAN single point, with its SCF unconverged, 4 runs (32 atoms, spin-polarised): from 8.3 min to 23 min (both of those: 48 k-points) on 16 vCPUs, summing to 62 min.", "r²SCAN single point, 4 runs (32 atoms, spin-polarised): from 6.3 min to 18 min (both of those: 48 k-points) on 32 vCPUs (AMD EPYC), summing to 46 min.", "Together these used 41 vCPU-hours."]}}